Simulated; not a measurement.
{"material": "amorphous SiO₂/largely crystalline HfO₂ with an oxide layer of 50% Nb and 50% Tm", "family": "dipole layers between amorphous silica and largely crystalline hafnia", "design": {"dopant": "Tm", "codopant": "Nb", "share": 50}, "added_cations_1e14_per_cm2": {"Nb": 3.63, "Tm": 3.63}, "method": "Learned potentials made this structure. NEP89 quenched the two films, and PET-MAD relaxed them, and then, with every mass set to 25 u, melted the middle of the stack at 5000 K, held it at 3200 K for 4.5 ps, cooled it to 1400 K in 9 ps and then to 100 K, and relaxed it. r²SCAN in our DFT code at 500 eV (PAW, Γ point, dipole correction) then relaxed it for up to 12 steps, towards 0.12 eV/Å. Atoms tagged 0 stayed where the potentials put them, and those tagged 2 moved as one body. The undoped stacks' and crystalline oxides' values were calculated beforehand in our DFT code, with the same PAW files. A threshold shift is the vacuum step of a blank, which is the same stack with a layer of HfO₂, less this stack's. The learned potential is poor for open 4f shells, so it melted Lu in place of Tm, and only the DFT relaxation tells the two apart. There Tm is trivalent, with its 4f electrons held in the core, so their levels are left out of the gap.", "check_against_measurements": "This method missed its check: for six elements, differences between mean shifts were 0.32 V off, where 0.25 was allowed and predicting no change gives 0.44. That supports a large change's direction, and not its size. The other quantities are unchecked. No measured shift was compared for Nb. No measured shift was compared for Tm.", "limits": "There is no silicon channel, gate metal or fixed charge, and the layer was put at the interface by hand. The potentials have no explicit long-range electrostatics. PET-MAD's energies favour large dipoles more than r²SCAN's do, so it probably exaggerates differences between layers. The slab's free faces can set its gap. The melt's height is fixed by an assumed volume for each oxide, which the added thickness mostly repeats.", "note": "This is one small glass. Its step scatters from glass to glass by 0.6 to 1.2 V, depending on the layer, so only the mean of many is a prediction. A state's shares are as our DFT code divides it among the atoms, and another division would give other shares.", "caution": "Some of these results are doubtful; see the notes after them.", "zero_of_the_shifts": "The blank only adds HfO₂ to HfO₂, which should shift nothing, yet its vacuum step lies 0.26 ± 0.05 V from that of the stack with no layer, for an unknown cause. So the zero of these shifts is unsure by about that much, and those from the blank were mostly more negative than the measured ones. This layer's mean shift is negative from the blank and positive from the stack with no layer, so the calculation doesn't show which way it moves a threshold.", "threshold_shift_of_all_cells_V": {"mean": -0.153, "standard_error": 0.073, "cells": 128, "mean_from_the_stack_with_no_layer": 0.112}, "r2SCAN": {"vacuum_step_hafnia_less_silica_eV": -0.051, "slab_gap_eV": 2.652, "highest_filled_state_shares": {"O": 0.96, "Si": 0.0, "Hf": 0.04, "Nb": 0.0, "Tm": 0.0}, "lowest_empty_state_shares": {"O": 0.46, "Si": 0.53, "Hf": 0.0, "Nb": 0.01, "Tm": 0.0}, "threshold_shift_V": -0.975, "largest_force_left_eV_per_angstrom": 0.102, "dopants": {"Nb": {"effective_coordination_number": 4.84, "oxygen_bond_angstrom": 1.926, "share_of_its_oxygens_on_Si": 0.22, "share_of_its_oxygens_on_Hf": 0.56}, "Tm": {"effective_coordination_number": 4.76, "oxygen_bond_angstrom": 2.185, "share_of_its_oxygens_on_Si": 0.43, "share_of_its_oxygens_on_Hf": 0.36}}, "Si_O_Si_bridges": 42, "oxygens_on_one_Si": 11, "O_O_bonds": 0}, "structure_from_the_learned_potentials": {"cell_angstrom": [10.5, 10.5, 29.0], "elements": "O Si O Si O O O O O O Si O Si O O O O Si O Si O O O Si O O Si O O O O Si Si Si O O Si O Si O O O O O O O Si Si Si O Si O Si Si O Si O O O O Si O Si Si O O O O O O Si O O Hf O O O O O O O Hf O O Hf O O Hf Hf Hf Hf O O O O O Hf O O O O O Hf O Hf Hf Hf O Hf O Hf Hf O O O Hf O Hf Hf O O O O Hf O O O O O O Hf O O Hf O O Hf O O Hf Hf O O O O Nb O O O O O O O Nb O Nb O O Tm Tm O O Nb O Tm Tm O O", "tags": "100011000101101101011011100110011111000111001110001001111000010000000100112112122211122211122211212112212121122112112112212212222112221121122211111111111111111111111111", "positions_angstrom": [[1.124, 3.868, 9.31], [8.499, 0.38, 6.248], [6.005, 5.307, 7.84], [9.253, 5.872, 6.783], [9.064, 2.736, 10.801], [7.045, 3.344, 9.427], [2.183, 1.842, 8.028], [8.112, 10.235, 7.691], [0.698, 2.908, 6.108], [4.263, 9.711, 11.184], [9.8, 2.844, 6.955], [0.205, 6.275, 9.984], [0.99, 2.273, 9.126], [5.594, 0.103, 7.221], [2.609, 5.74, 10.31], [6.294, 0.204, 12.516], [1.512, 9.627, 7.697], [1.286, 7.941, 13.211], [10.091, 1.973, 8.292], [9.183, 6.658, 9.689], [4.73, 4.42, 9.869], [7.318, 10.379, 5.236], [6.343, 0.006, 9.897], [4.078, 5.512, 10.875], [4.82, 1.884, 11.258], [7.854, 5.862, 5.95], [1.434, 7.113, 5.933], [9.426, 0.039, 11.404], [2.734, 8.414, 9.656], [1.994, 0.681, 5.668], [9.397, 4.352, 7.321], [9.28, 8.939, 11.711], [9.958, 1.601, 11.531], [9.851, 2.444, 14.712], [8.286, 8.842, 13.018], [1.121, 9.271, 14.135], [5.011, 2.874, 6.033], [5.503, 6.865, 5.732], [4.252, 7.87, 5.74], [8.33, 5.4, 10.249], [0.122, 8.144, 12.104], [0.841, 1.569, 10.593], [9.069, 6.907, 8.046], [4.816, 9.271, 5.024], [8.744, 8.084, 10.402], [4.67, 7.048, 10.882], [7.904, 3.878, 10.713], [2.5, 8.381, 8.089], [2.096, 2.129, 6.424], [8.59, 2.023, 6.225], [3.576, 8.269, 11.032], [5.71, 4.23, 5.452], [5.738, 3.947, 8.716], [1.155, 5.047, 10.441], [7.061, 3.925, 12.048], [5.322, 0.403, 11.248], [0.958, 4.497, 11.909], [1.685, 7.072, 7.553], [0.053, 6.23, 5.815], [9.991, 10.393, 5.942], [1.025, 9.971, 6.167], [4.113, 4.96, 12.419], [6.66, 10.376, 8.403], [6.28, 5.552, 6.239], [3.852, 8.416, 7.207], [5.303, 1.534, 5.151], [3.381, 3.003, 5.999], [5.571, 2.79, 7.577], [1.128, 8.597, 5.339], [10.018, 2.039, 13.095], [5.718, 0.02, 5.598], [2.946, 6.941, 5.248], [8.495, 3.191, 15.294], [4.445, 3.82, 18.266], [6.475, 9.214, 22.156], [2.95, 5.381, 18.107], [8.518, 7.455, 18.891], [6.473, 3.968, 22.157], [3.197, 5.208, 15.148], [8.226, 3.641, 23.968], [8.225, 8.893, 23.969], [4.723, 5.082, 22.451], [1.201, 5.115, 20.244], [1.434, 0.097, 20.264], [9.237, 0.95, 18.665], [9.974, 9.216, 22.152], [1.232, 1.199, 23.915], [8.224, 10.33, 22.442], [9.976, 6.309, 19.684], [1.233, 3.883, 18.317], [6.582, 6.24, 19.539], [9.977, 1.241, 21.961], [4.726, 1.199, 23.915], [2.972, 3.969, 22.158], [6.211, 4.871, 18.076], [2.855, 3.047, 17.053], [4.726, 10.329, 22.443], [4.701, 10.494, 20.429], [1.222, 3.639, 23.976], [6.053, 7.73, 18.258], [5.536, 2.711, 16.688], [6.474, 6.492, 21.966], [2.974, 7.745, 23.547], [3.142, 0.054, 18.199], [2.974, 2.492, 23.542], [2.828, 6.44, 19.849], [9.975, 2.495, 23.543], [2.649, 3.088, 19.496], [7.9, 8.044, 17.033], [1.22, 8.892, 23.97], [1.224, 5.08, 22.45], [7.099, 4.361, 16.121], [7.038, 0.792, 14.863], [2.977, 1.246, 21.955], [1.542, 8.581, 16.774], [1.622, 9.278, 18.717], [4.72, 3.639, 23.971], [4.588, 8.946, 17.352], [3.13, 1.209, 19.89], [9.978, 3.964, 22.156], [8.217, 1.202, 23.913], [6.468, 9.041, 15.927], [1.23, 6.452, 23.919], [1.223, 10.332, 22.442], [10.308, 2.615, 18.57], [2.979, 6.495, 21.963], [2.973, 9.22, 22.161], [9.974, 6.491, 21.966], [8.226, 6.451, 23.921], [0.604, 3.387, 15.085], [6.361, 1.004, 19.847], [6.473, 1.242, 21.957], [4.726, 8.889, 23.969], [6.475, 7.743, 23.547], [9.452, 8.558, 15.81], [0.142, 10.306, 17.818], [9.975, 7.748, 23.545], [4.706, 5.496, 20.164], [3.388, 8.051, 18.813], [6.472, 2.494, 23.541], [8.226, 5.081, 22.448], [4.725, 6.449, 23.925], [5.016, 2.475, 19.602], [5.809, 10.432, 18.21], [7.695, 6.237, 16.248], [0.314, 9.822, 15.766], [8.22, 0.215, 20.241], [1.952, 0.692, 15.692], [1.033, 7.663, 19.807], [3.55, 2.563, 14.141], [4.684, 0.277, 16.008], [5.942, 4.67, 14.615], [0.205, 5.598, 17.906], [3.402, 1.699, 15.788], [2.699, 7.953, 12.359], [6.768, 9.494, 13.93], [4.011, 7.598, 15.994], [8.241, 5.294, 20.276], [4.696, 6.367, 14.312], [1.921, 4.305, 13.747], [8.178, 10.306, 17.302], [9.882, 0.954, 15.404], [6.624, 0.85, 16.682], [7.463, 1.946, 18.251], [2.107, 6.565, 16.286], [5.345, 3.203, 12.905], [1.293, 6.633, 14.151], [5.539, 8.247, 13.546]]}, "structure_after_r2SCAN": {"cell_angstrom": [10.5, 10.5, 29.0], "elements": "O Si O Si O O O O O O Si O Si O O O O Si O Si O O O Si O O Si O O O O Si Si Si O O Si O Si O O O O O O O Si Si Si O Si O Si Si O Si O O O O Si O Si Si O O O O O O Si O O Hf O O O O O O O Hf O O Hf O O Hf Hf Hf Hf O O O O O Hf O O O O O Hf O Hf Hf Hf O Hf O Hf Hf O O O Hf O Hf Hf O O O O Hf O O O O O O Hf O O Hf O O Hf O O Hf Hf O O O O Nb O O O O O O O Nb O Nb O O Tm Tm O O Nb O Tm Tm O O", "tags": "100011000101101101011011100110011111000111001110001001111000010000000100112112122211122211122211212112212121122112112112212212222112221121122211111111111111111111111111", "positions_angstrom": [[1.132, 3.876, 9.258], [8.499, 0.38, 6.248], [6.005, 5.307, 7.84], [9.253, 5.872, 6.783], [9.101, 2.648, 10.768], [7.072, 3.357, 9.398], [2.183, 1.842, 8.028], [8.112, 10.235, 7.691], [0.698, 2.908, 6.108], [4.321, 9.665, 11.155], [9.8, 2.844, 6.955], [0.285, 6.286, 9.923], [1.003, 2.279, 9.107], [5.594, 0.103, 7.221], [2.646, 5.71, 10.327], [6.234, 0.327, 12.564], [1.512, 9.627, 7.697], [1.415, 7.851, 13.141], [10.091, 1.973, 8.292], [9.252, 6.635, 9.667], [4.692, 4.361, 9.824], [7.318, 10.379, 5.236], [6.385, -0.026, 9.904], [4.126, 5.473, 10.842], [4.844, 1.878, 11.114], [7.854, 5.862, 5.95], [1.434, 7.113, 5.933], [9.542, -0.021, 11.34], [2.775, 8.397, 9.643], [1.994, 0.681, 5.668], [9.397, 4.352, 7.321], [9.387, 8.89, 11.66], [10.047, 1.542, 11.485], [10.125, 2.33, 14.654], [8.33, 8.795, 12.903], [1.394, 9.233, 13.991], [5.011, 2.874, 6.033], [5.503, 6.865, 5.732], [4.252, 7.87, 5.74], [8.445, 5.346, 10.2], [0.212, 8.081, 12.075], [0.923, 1.555, 10.555], [9.069, 6.907, 8.046], [4.816, 9.271, 5.024], [8.814, 8.051, 10.368], [4.756, 6.991, 10.765], [7.993, 3.838, 10.658], [2.5, 8.381, 8.089], [2.096, 2.129, 6.424], [8.59, 2.023, 6.225], [3.67, 8.213, 10.981], [5.71, 4.23, 5.452], [5.738, 3.947, 8.716], [1.185, 5.034, 10.408], [7.183, 3.93, 12.003], [5.336, 0.393, 11.221], [0.953, 4.447, 11.853], [1.685, 7.072, 7.553], [0.053, 6.23, 5.815], [9.991, 10.393, 5.942], [1.025, 9.971, 6.167], [4.241, 4.881, 12.356], [6.66, 10.376, 8.403], [6.28, 5.552, 6.239], [3.852, 8.416, 7.207], [5.303, 1.534, 5.151], [3.381, 3.003, 5.999], [5.571, 2.79, 7.577], [1.128, 8.597, 5.339], [10.182, 1.947, 13.039], [5.718, 0.02, 5.598], [2.946, 6.941, 5.248], [8.762, 3.039, 15.227], [4.86, 3.716, 18.141], [6.95, 9.08, 21.959], [3.39, 5.279, 17.944], [8.954, 7.308, 18.69], [6.947, 3.833, 21.96], [3.395, 5.149, 14.992], [8.7, 3.507, 23.771], [8.7, 8.759, 23.772], [5.198, 4.948, 22.254], [1.645, 4.995, 20.051], [1.913, -0.017, 20.094], [9.653, 0.844, 18.476], [10.448, 9.081, 21.956], [1.706, 1.065, 23.719], [8.698, 10.196, 22.246], [10.428, 6.198, 19.496], [1.68, 3.759, 18.173], [7.046, 6.127, 19.371], [10.452, 1.107, 21.765], [5.2, 1.065, 23.718], [3.446, 3.834, 21.961], [6.64, 4.758, 17.915], [3.248, 2.928, 16.924], [5.2, 10.195, 22.247], [5.16, 10.35, 20.229], [1.697, 3.505, 23.779], [6.488, 7.626, 18.107], [5.883, 2.597, 16.553], [6.949, 6.358, 21.769], [3.448, 7.611, 23.35], [3.579, -0.017, 17.999], [3.448, 2.358, 23.346], [3.285, 6.333, 19.669], [10.449, 2.361, 23.347], [3.116, 2.989, 19.354], [8.304, 7.93, 16.848], [1.694, 8.758, 23.773], [1.699, 4.946, 22.253], [7.418, 4.296, 15.974], [7.439, 0.674, 14.72], [3.451, 1.111, 21.758], [2.003, 8.531, 16.609], [2.077, 9.18, 18.567], [5.194, 3.505, 23.774], [5.006, 8.806, 17.182], [3.603, 1.103, 19.714], [10.452, 3.83, 21.96], [8.692, 1.068, 23.716], [6.815, 8.824, 15.727], [1.705, 6.318, 23.722], [1.697, 10.197, 22.245], [10.776, 2.475, 18.411], [3.453, 6.361, 21.766], [3.447, 9.086, 21.964], [10.448, 6.357, 21.769], [8.7, 6.317, 23.724], [0.869, 3.288, 14.992], [6.804, 0.874, 19.663], [6.947, 1.108, 21.76], [5.2, 8.755, 23.772], [6.95, 7.609, 23.351], [9.905, 8.366, 15.701], [0.519, 10.118, 17.719], [10.449, 7.613, 23.348], [5.163, 5.361, 19.982], [3.839, 7.968, 18.685], [6.947, 2.36, 23.344], [8.701, 4.947, 22.251], [5.199, 6.314, 23.728], [5.46, 2.338, 19.434], [6.224, 10.337, 17.995], [8.083, 6.135, 16.054], [0.673, 9.722, 15.678], [8.666, 0.08, 20.036], [2.298, 0.573, 15.598], [1.484, 7.541, 19.611], [3.78, 2.44, 14.056], [5.103, 0.14, 15.762], [6.175, 4.558, 14.527], [0.673, 5.494, 17.703], [3.761, 1.547, 15.69], [2.814, 7.812, 12.281], [6.832, 9.438, 13.828], [4.358, 7.437, 15.907], [8.709, 5.162, 20.081], [4.948, 6.273, 14.2], [2.113, 4.246, 13.618], [8.564, 10.198, 17.107], [10.233, 0.868, 15.373], [7.032, 0.796, 16.522], [7.892, 1.857, 18.091], [2.331, 6.458, 16.195], [5.515, 3.07, 12.833], [1.418, 6.546, 14.076], [5.586, 8.23, 13.365]]}, "notes_on_the_results": {"known_limit": "Where our DFT code holds a lanthanide's 4f shell in the core, it uses pslibrary's PAW files with an added f projector. That projector was set by agreement with VASP, so a repeat in VASP isn't wholly independent. "}, "run_times": ["melt and quench of 2 cells with the learned potential PET-MAD, 64 runs (168 atoms): 2,195 to 6,364 s each on 4 vCPUs (AMD EPYC, Intel Xeon).", "r²SCAN relaxation in our DFT code, 128 runs (168 atoms): 156 to 834 s each on 16 vCPUs (AMD EPYC, Intel Xeon).", "HSE06 single point in our DFT code, 4 runs (168 atoms): 662 to 961 s each on 16 vCPUs (AMD EPYC)."]}